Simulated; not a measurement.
{"formula": "Li6CoO4", "space_group": "P4_2/nmc", "property": "band gap and magnetic moments under pressure", "method": {"name": "r²SCAN+U (U = 2.3 eV on Co), from cells of slightly less and more volume with the shape and atoms relaxed, at 0 K", "program": "dft", "known_error": "In our tests of r²SCAN on nine mostly stiff crystals without moments, the gap's dE/d ln V was on average 1.0 eV from the measured one and its dE/dP 7 meV per GPa, though a soft crystal's error per GPa can be many times that, and those tests say nothing of a magnet's slopes."}, "notes": ["The remaining notes are on the crystal's structure and ground state.", "In our tests on oxides, the gap in r²SCAN with a U missed measured ones by 0.5 eV on average, and was about as often too wide as too narrow.", "r²SCAN+U can choose the wrong magnetic order, or give one to a crystal that really has none."], "caution": "Some of these results are doubtful; see the notes after them.", "values": {"gap_slope_with_pressure_meV_per_GPa": -7.0, "gap_slope_with_log_volume_eV": 0.66, "least_direct_gap_slope_with_log_volume_eV": 0.66, "log_moment_slope_with_log_volume": 0.03, "hydrostatic_bulk_modulus_GPa": 94.4}, "structure": {"origin_choice": 2, "cell": {"a": 6.503, "c": 4.622}, "sites": [["Li", "4d", 0.25, 0.25, 0.2055], ["Li", "8f", 0.5318, 0.4682, 0.25], ["Co", "2a", 0.75, 0.25, 0.75], ["O", "8g", 0.25, 0.0142, 0.4666]], "relaxed_in": "r²SCAN+U (U = 2.3 eV on Co)", "starting_structure": "a calculated one from the Materials Project"}, "ground_state": {"method": "r²SCAN+U", "program": "dft", "energy_above_hull_meV_per_atom": 0, "band_gap_eV": 3.45, "magnetic_order": "antiferromagnetic"}, "notes_on_the_results": {"notes": ["With 2% less and more volume (steps of 0.02 in ln V), and the shape and atoms relaxed, in the same magnetic order, the pressure changes by +1.97 and −1.81 GPa, which is a bulk modulus of 94.4 GPa. Each 1% of volume changes a by 0.33% and c by 0.35%.", "The r²SCAN+U gap changes by −14 meV when squeezed and by +13 meV when stretched, so dE/d ln V is 0.66 eV and dE/dP is −7.0 meV per GPa.", "The gap stays direct, so the least direct gap has nearly the same slope.", "The integral of the spin density's size, which is 0.28 μB per atom, changes by −0.07% when squeezed and by +0.06% when stretched, so d ln m/d ln V is 0.03.", "A slope of under 1 eV in the volume is within the method's error, so even its sign is unsure.", "The remaining notes are on the crystal's structure and ground state.", "The lowest calculated mixture of competing phases rests on the fitted energy of Co, with which that metal's compounds are usually off by 0.1 eV for each of its atoms, and seldom by over 0.3. Alloys and other metal-rich compounds of Co are left out in r²SCAN+U, and one of them might lower the mixture."]}, "run_times": {"this_property": ["r²SCAN+U relaxation in a fixed cell, 5 runs (44 atoms, 5×5×5 k-mesh, spin-polarised): from 19 s (1 step) to 31 s (4 steps) on 16 vCPUs (AMD EPYC), summing to 2.1 min.", "r²SCAN+U single point with band energies, 3 runs (44 atoms, 5×5×5 k-mesh, bands at 14 k-points, spin-polarised): 17 to 19 s each on 16 vCPUs (AMD EPYC), summing to 55 s.", "Together these used 49 vCPU-minutes."]}}